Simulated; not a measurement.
{"formula": "CaMg11Pd", "space_group": "C2/m", "property": "electric field gradients and quadrupole couplings", "method": {"name": "r²SCAN", "program": "dft", "known_error": "In our tests on 74 crystals, 83 quadrupole couplings of various elements lay typically 10% from the measured ones, and within 25% four times in five, though small ones can be far off."}, "notes": ["The gradients are for atoms at rest. Vzz is the tensor's principal value of largest size. A coupling is the size of eQVzz/h, for the isotope's tabulated quadrupole moment Q (Stone, IAEA, INDC(NDS)-0833, 2021). A site's number counts its element's sites in the structure's order."], "caution": "Some of these results are doubtful; see the notes after them.", "structure": {"cell": {"a": 5.725, "b": 14.419, "c": 7.665, "beta": 110.66}, "sites": [["Ca", "2a", 0, 0, 0], ["Mg", "2c", 0, 0, 0.5], ["Mg", "4e", 0.25, 0.25, 0], ["Mg", "8j", 0.0962, 0.396, 0.2229], ["Mg", "8j", 0.1889, 0.1696, 0.3611], ["Pd", "2d", 0, 0.5, 0.5]], "relaxed_in": "r²SCAN", "starting_structure": "a calculated one from the Alexandria database"}, "values": {"sites": {"Ca": {"Vzz_1e21_V_per_m2": null}, "Mg1": {"Vzz_1e21_V_per_m2": -1.34, "asymmetry": 0.06, "Vzz_axis": "towards a neighbouring Pd", "isotope": "25Mg", "quadrupole_coupling_size_MHz": 6.44, "highest_NQR_line_MHz": 1.93}, "Mg2": {"Vzz_1e21_V_per_m2": -0.56, "asymmetry": 0.92, "Vzz_axis": "at 36° to its shortest bond (to Mg)", "isotope": "25Mg", "quadrupole_coupling_size_MHz": 2.71, "highest_NQR_line_MHz": 0.727}, "Mg3": {"Vzz_1e21_V_per_m2": -1.1, "asymmetry": 0.56, "Vzz_axis": "at 16° to its shortest bond (to Pd)", "isotope": "25Mg", "quadrupole_coupling_size_MHz": 5.29, "highest_NQR_line_MHz": 1.51}, "Mg4": {"Vzz_1e21_V_per_m2": -0.61, "asymmetry": 0.57, "Vzz_axis": "at 16° to its shortest bond (to Pd)", "isotope": "25Mg", "quadrupole_coupling_size_MHz": 2.95, "highest_NQR_line_MHz": 0.837}, "Pd": {"Vzz_1e21_V_per_m2": null}}}, "ground_state": {"method": "r²SCAN", "program": "dft", "energy_above_hull_meV_per_atom": 25, "magnetic_order": "none"}, "notes_on_the_results": {"notes": ["In 10²¹ V/m², Vzz comes out as −0.23 (asymmetry 0.03) at Ca and −0.89 (asymmetry 0.31) at Pd. That isn't given as a value, since it changes much with the k-points.", "Where the asymmetry is near 1, Vzz's sign and axis say little."]}, "run_times": {"this_property": ["r²SCAN single point with electric field gradients, 2 runs (13 atoms): 14 s (375 k-points) and 22 s (768 k-points) on 16 vCPUs (AMD EPYC)."]}}